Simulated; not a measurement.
{"formula": "In2HfI4Br2", "space_group": "C2/m", "property": "Bader charges", "method": {"name": "r²SCAN+rVV10, with Bader's analysis of the density", "program": "our DFT code", "known_error": "In our tests on over 100 crystals, our DFT code's and VASP's mean charges of an element differed by 0.01 e in the median, and by about 0.3 e at most, in perchlorates, where our DFT code's match a calculation with all the electrons."}, "notes": ["A Bader charge is not an oxidation state: in a salt it's usually smaller, and in an alloy it also counts how the atoms share the space.", "Our own script averages the atoms' charges, and gives any maximum of the density on a bond between two like atoms of a non-metal or metalloid to those atoms.", "The values leave out spin–orbit coupling.", "The remaining notes are on the crystal's structure and ground state.", "The gap of a halide in r²SCAN+rVV10 is typically 25 to 35% too narrow, by our tests."], "structure": {"cell": {"a": 12.983, "b": 7.965, "c": 7.997, "beta": 127.76}, "sites": [["In", "4i", 0.2435, 0, 0.7495], ["Hf", "2a", 0, 0, 0], ["I", "8j", 0.0438, 0.2509, 0.7959], ["Br", "4i", 0.2441, 0, 0.3166]], "relaxed_in": "r²SCAN+rVV10", "starting_structure": "a calculated one from the Alexandria database"}, "values": {"mean_charges_e": {"In": 0.72, "Hf": 2.16, "I": -0.57, "Br": -0.65}, "mean_basin_volumes_Å3": {"In": 32.7, "Hf": 13.4, "I": 43.9, "Br": 36.4}}, "ground_state": {"method": "r²SCAN+rVV10", "program": "our DFT code", "energy_above_hull_meV_per_atom": 16, "magnetic_order": "none"}, "run_times": {"this_property": ["Our DFT code, r²SCAN+rVV10 single point with Bader charges (9 atoms, 5×5×5 k-mesh): 54 s on 4 vCPUs (Intel Xeon)."]}}